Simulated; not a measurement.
{"formula": "SiC", "space_group": "F-43m", "property": "point defect", "of": {"defect": "In on Si's site"}, "method": {"name": "HSE06 supercell at one k-point, with the atoms relaxed from where r²SCAN left them after a search in PBEsol, and corrected for its size, with r²SCAN's changes of energy in a larger supercell of 144 atoms", "program": "VASP 6.6.1, with our DFT code for the band gap and the permittivities, and pydefect 0.10.1 for the correction", "known_error": "Only two deep acceptors' levels were checked, which were 0.06 and 0.13 eV deeper than measured; it binds localised holes less deeply than our study in r²SCAN, by up to 2 eV in the widest gaps; those tests had no larger supercell and no relaxation in the hybrid. This method failed a later check on impurities of many sorts, though it would have passed without the cases in Ge. It missed 11 of 52 measured levels, and we allowed at most a fifth. With each missed one put at a band edge, it was off by 17% of the gap on average, and a guess of mid-gap by 24%. That leaves out 54 more, which it hadn't settled or hadn't been run for. Of the 33 in hosts other than Ge it missed 2, and was off by 9%, against that guess's 24%."}, "notes": ["Charges from +1 to −1 were calculated, in a supercell of 72 atoms whose images lie 9.7 Å apart. There, at one mean-value k-point, away from Γ, VASP relaxed nine defect structures with PBEsol, and then, with r²SCAN, the best at each charge that the defect held. A relaxation stops, often at its first step in the second functional, once it is predicted to gain under 4 meV more in the first or 8 meV in the second, and that gain is counted. One that runs out of steps may have up to 50 meV left. The size correction (after Kumagai and Oba) uses a static permittivity of 9.8.", "Only the nearest neighbours are listed, so longer bonds may be left out.", "The remaining notes are on the crystal's structure and ground state.", "The gap in r²SCAN is typically 20 to 30% too narrow, by our tests."], "caution": "Some of these results are doubtful; see the notes after them.", "structure": {"cell": {"a": 4.356}, "sites": [["Si", "4a", 0, 0, 0], ["C", "4c", 0.25, 0.25, 0.25]], "relaxed_in": "r²SCAN", "starting_structure": "a measured one from the Crystallography Open Database"}, "values": {"host_band_gap_eV": 2.23, "stable_charges": [0, -1], "further_charges_may_be_stable": true, "transition_levels": [{"charges": "0/-1", "above_valence_band_eV": 0.62, "below_conduction_band_eV": 1.6}]}, "ground_state": {"method": "r²SCAN", "program": "our DFT code", "energy_above_hull_meV_per_atom": 0, "magnetic_order": "none"}, "notes_on_the_results": {"notes": ["VASP then relaxed the perfect cell and four of the defect's structures in HSE06, on the same lattice. The perfect cell's atoms hardly moved. The valence-band top is the perfect cell's highest level, moved by r²SCAN's step from its k-point to the true top, and the gap of 2.2 eV is HSE06's by our DFT code.", "With r²SCAN, VASP also relaxed the states that are stable or nearly so in a larger supercell, of 144 atoms whose images lie 12.7 Å apart, and corrected them likewise. That changed their energies by −0.09 eV at 0 and −0.03 eV at −1. HSE06 wasn't run in that cell, and its energies at those charges are given the same changes.", "As the Fermi level rises through the gap, the defect's charge goes from 0 to −1. (0/−1) lies 0.62 eV above the valence-band top and 1.60 eV below the conduction-band bottom. No positive state was found to be stable in the gap (but no starting structure put a second hole into the first one's distortion).", "Counting from the valence-band top, the study from r²SCAN's energies, in the same gap, has (0/−1) at 0.59 eV. That study's energy at a charge of 0 isn't plain r²SCAN's, whose self-interaction tends to spread a carrier. The trapped hole's energy is taken from its orbital, as calculated in the same structure without that carrier.", "At a charge of −1, it has 4 C at 2.12 Å, where Si had 4 C at 1.89 Å. At a charge of 0, with one unpaired electron, it has 4 C at 2.10 to 2.20 Å, where Si had 4 C at 1.89 Å.", "The defect's own relaxation in HSE06 gained 0.11 eV at 0 and 0.01 eV at −1. At a charge of 0 a carrier has a wide orbital, which in so small a cell gains up to 0.18 eV too much by exchange with itself, so it may be bound that much less. With self-interaction taken out, the study in r²SCAN traps a hole 0.59 eV from the valence-band top, at a charge of 0. Methods can differ by half an eV or more on such a carrier, even on one structure.", "The following capture's numbers are only for information, and aren't settled, since a carrier has a wide orbital, which so small a cell confines. At a charge of 0 the defect can capture an electron from the conduction-band bottom, which frees 1.60 eV. The atoms then move, by 0.5 amu^½ Å in mass-weighted distance, and give 0.24 eV to phonons, so the emission peaks at 1.37 eV. Of that relaxation, 0.10 eV is the correction for the cell's size, mostly for the ions' polarisation beyond it. The motion and its forces are only those within the cell. By the forces that set off that motion, the phonons' mean energy is 83 meV, and so the Huang–Rhys factor is 2.8. That makes the band 0.33 eV wide at half its height in the cold, and 0.34 eV at 300 K. The two states' parabolas cross 2.0 eV up, which is the classical barrier to capture without light. Any error in HSE06's gap passes into these energies.", "These further numbers aren't settled. A state at a charge of +1 isn't counted, since a carrier is held only weakly or loosely, and a distortion that wasn't calculated might trap it. If it is counted, then by HSE06's own states, at +1, 0 and −1, the uncounted state at a charge of +1 misses being stable by 0.05 eV. The energy of so spread a hole depends on the cell. At its one k-point, the perfect crystal's highest filled level lies 0.10 eV below the valence-band top, and the hole gains up to 0.18 eV by exchange with itself.", "The functionals r²SCAN and HSE06 agree that this defect can turn negative (an acceptor level), and that it is stable at a charge of 0 and −1. A level counts here however deep it is, and needn't dope the crystal. Further charges may be stable in each. The defect has no settled list of charges in DD-RSH-CAM. The one level that can be compared is (0/−1): r²SCAN and HSE06 put it 26% and 28% of the way up their gaps, and differ by 2% of the gap. Levels that aren't settled in DD-RSH-CAM are left out of this comparison, and the functionals may differ more on those. These results aren't independent: each hybrid starts from r²SCAN's structures and spins and tries no other charge, and r²SCAN takes HSE06's band edges.", "Across a series of dopants on Si's site in this crystal, r²SCAN, HSE06 and DD-RSH-CAM mostly agree on the trend of the levels that all three give as values. Among 16 dopants, 63 pairs of those levels have the same charges and lie at least 5% of the gap apart in some functional, and all three put 58 of these pairs in the same order. That leaves out any level that one of them doesn't settle, on which they may agree less. On whether a dopant can turn positive, negative, both or neither anywhere in the gap, they agree for 14 of the 20 whose stable charges all three give."]}, "run_times": {"this_property": ["Our DFT code, r²SCAN single point (2 atoms, 432 k-points): 3 s on 4 vCPUs (AMD EPYC).", "Our DFT code, HSE06 single point with band energies (2 atoms, 432 k-points, bands at 1 k-point): 4 s on 16 vCPUs (AMD EPYC).", "Our DFT code, r²SCAN single point with band energies (2 atoms, 10×10×10 k-mesh, bands at 4 k-points): 3 s on 4 vCPUs (AMD EPYC).", "Our DFT code, r²SCAN DFPT Γ-point phonons, permittivity and Born charges with their ground state (2 atoms, 432 k-points, further k-points of its own for the field's response): 5 s on 4 vCPUs (AMD EPYC).", "pydefect, finite-size charge corrections, 19 runs: 1 to 3 s each on 4 vCPUs, summing to 41 s.", "Its runs, timed or not, include those on the perfect crystal, and the semilocal search for the defect's structures."]}}